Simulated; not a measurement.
{"formula": "Ba3P2Se8", "space_group": "P2_1/c", "property": "point defect", "of": {"defect": "As on Se's site", "site": ["Se", "4e", 0.1248, 0.5472, 0.1537]}, "method": {"name": "DD-RSH-CAM supercell at one k-point, with the atoms held where r²SCAN+rVV10 left them after a search in PBEsol, and corrected for its size", "program": "VASP 6.6.1, with our DFT code for the band gap and the permittivities, and pydefect 0.10.1 for the correction", "known_error": "Four deep acceptors' levels were 0.4 to 1.2 eV deeper than measured."}, "notes": ["The remaining notes are on the crystal's structure and ground state.", "The gap in r²SCAN+rVV10 is typically 20 to 30% too narrow, by our tests."], "caution": "Some of these results are doubtful; see the notes after them.", "values": {"host_band_gap_eV": 2.45, "stable_charges": [3, 2, 1, 0, -1], "transition_levels": [{"charges": "+3/+2", "above_valence_band_eV": 0.09, "below_conduction_band_eV": 2.36}, {"charges": "+2/+1", "above_valence_band_eV": 0.37, "below_conduction_band_eV": 2.08}, {"charges": "+1/0", "above_valence_band_eV": 1.15, "below_conduction_band_eV": 1.3}, {"charges": "0/-1", "above_valence_band_eV": 1.22, "below_conduction_band_eV": 1.23}]}, "structure": {"cell": {"a": 18.019, "b": 6.888, "c": 12.241, "beta": 89.69}, "sites": [["Ba", "4e", 0.0783, 0.0083, 0.1478], ["Ba", "4e", 0.2545, 0.0682, 0.4719], ["Ba", "4e", 0.4231, 0.516, 0.3271], ["P", "4e", 0.1389, 0.5459, 0.3326], ["P", "4e", 0.3619, 0.0206, 0.1673], ["Se", "4e", 0.0695, 0.716, 0.8975], ["Se", "4e", 0.0908, 0.2309, 0.8927], ["Se", "4e", 0.1248, 0.5472, 0.1537], ["Se", "4e", 0.2486, 0.5856, 0.409], ["Se", "4e", 0.2513, 0.1429, 0.2005], ["Se", "4e", 0.3781, 0.7345, 0.0913], ["Se", "4e", 0.4199, 0.0098, 0.326], ["Se", "4e", 0.421, 0.2345, 0.0646]], "relaxed_in": "r²SCAN+rVV10", "starting_structure": "a calculated one from the Materials Project"}, "ground_state": {"method": "r²SCAN+rVV10", "program": "our DFT code", "energy_above_hull_meV_per_atom": 7, "magnetic_order": "none"}, "notes_on_the_results": {"notes": ["Charges from +3 to −1 were calculated, in a supercell of 104 atoms whose images lie 13.8 Å apart. There, at one mean-value k-point, away from Γ, VASP relaxed 18 defect structures with PBEsol, and then, with r²SCAN+rVV10, the best at each charge that the defect held. A relaxation stops, often at its first step in the second functional, once it is predicted to gain under 4 meV more in the first or 8 meV in the second, and that gain is counted. One that runs out of steps may have up to 50 meV left. The size correction (after Kumagai and Oba) uses a static permittivity of 11.2 to 13.6 by axis. Of three sites it is on the one that is lowest at a charge of −1, by 0.12 and 0.18 eV in PBEsol. Its other charges were started only there, and on another site its levels may differ. Of the eight sites that Se has, only three were calculated.", "VASP then ran DD-RSH-CAM on five of the defect's structures and on the perfect cell, with the atoms held. Those are the states that were stable in r²SCAN or might become so, and the hybrid hasn't tested any other charge. The valence-band top is the perfect cell's highest level, moved by r²SCAN's step from its k-point to the true top, and the gap of 2.5 eV is DD-RSH-CAM's by our DFT code. DD-RSH-CAM's share of exact exchange falls from 100% at short range to 17% at long range, which is the inverse of the crystal's electronic permittivity, and is half way between at 0.4 Å.", "As the Fermi level rises through the gap, the defect's charge goes from +3 to +2, then +1, then 0, then −1. (+3/+2) lies 0.09 eV above the valence-band top and 2.36 eV below the conduction-band bottom. (+2/+1) lies 0.37 eV above the valence-band top and 2.08 eV below the conduction-band bottom. (+1/0) lies 1.15 eV above the valence-band top and 1.30 eV below the conduction-band bottom. (0/−1) lies 1.22 eV above the valence-band top and 1.23 eV below the conduction-band bottom.", "Counting from the valence-band top, the study from r²SCAN+rVV10's energies, in HSE06's gap of 2.0 eV, has (+2/+1) at 0.08 eV; (+1/0) at 0.83 eV; (0/−1) at 0.87 eV. That puts (+2/+1) 1.95 eV, (+1/0) 1.21 eV and (0/−1) 1.16 eV below HSE06's conduction-band bottom.", "At a charge of −1, it has 1 P at 2.24 Å and 1 Se at 2.46 Å, where Se had 1 P at 2.21 Å, and lies 0.4 Å off the site, and one Se atom has moved 0.8 Å towards the defect's site. At a charge of 0, with one unpaired electron and 61% of the atoms' spin on one As, it has 1 P at 2.27 Å and 1 Se at 2.38 Å, where Se had 1 P at 2.21 Å, and lies 0.5 Å off the site, and one Se atom has moved 0.8 Å towards the defect's site. At a charge of +1, it has 1 P at 2.29 Å and 1 Se at 2.59 Å, where Se had 1 P at 2.21 Å, and lies 0.6 Å off the site. At a charge of +2, with one unpaired electron and 55% of the atoms' spin on one As, it has 2 Se at 2.38 to 2.45 Å and 1 P at 2.88 Å, where Se had 1 P at 2.21 Å, and lies 1.7 Å off the site, and one Se atom has moved 0.9 Å towards the defect's site. At a charge of +3, it has 3 Se at 2.37 to 2.80 Å, where Se had 1 P at 2.21 Å (of which 1 P is now 3.44 Å away), and lies 2.1 Å off the site, and one Se atom has moved 1.5 Å towards the defect's site.", "At a charge of 0, DD-RSH-CAM leaves a force of 0.8 eV/Å, net of any in the perfect cell, on an atom, so that state might gain up to some tenths of an eV by relaxing.", "That near the valence-band top, and at so high a charge, (+3/+2) may not lie in the gap at all, given the error of the correction for the cell's size.", "At a charge of +3 it has moved so far that it is really an interstitial beside a vacancy. Only the nearest neighbours are listed, so longer bonds may be left out.", "The charge 0 is stable by only 0.04 eV, which is within this method's error, so it may not be stable at all.", "The remaining notes are on the crystal's structure and ground state.", "Learned potentials relaxed some other structures of this formula and put them higher, and DFT didn't calculate them, so one may still be lower."]}, "run_times": {"this_property": ["Our DFT code, r²SCAN DFPT permittivity and Born charges with their ground state (52 atoms, 12 k-points, further k-points of its own for the field's response): 3.9 min on 16 vCPUs (AMD EPYC).", "Our DFT code, RPA@r²SCAN dielectric matrix at one q-point with its ground state (52 atoms, 2 k-points, 6,338 empty bands, 100 eV screening cutoff): 69 min on 16 vCPUs (AMD EPYC).", "Our DFT code, DD-RSH-CAM single point (52 atoms, 4 k-points): 8.9 min on 32 vCPUs (AMD EPYC).", "Our DFT code, r²SCAN single point, 2 runs (52 atoms): 12 s (8 k-points) and 31 s (30 k-points) on 16 vCPUs (AMD EPYC).", "Our DFT code, r²SCAN single point with band energies, 3 runs (52 atoms): from 19 s (8 k-points, bands at 5 k-points) to 51 s (8 k-points, bands at 32 k-points) on 16 vCPUs (AMD EPYC), summing to 1.7 min.", "Our DFT code, HSE06 single point (52 atoms, 4 k-points): 7.3 min on 32 vCPUs (AMD EPYC).", "Our DFT code, r²SCAN DFPT Γ-point phonons, permittivity and Born charges with their ground state (52 atoms, 12 k-points, further k-points of its own for the field's response): 15 min on 16 vCPUs (AMD EPYC).", "pydefect, finite-size charge corrections, 23 runs: 2 to 4 s each on 4 vCPUs, summing to 53 s.", "Its runs, timed or not, include those on the perfect crystal, and the semilocal search for the defect's structures."]}}